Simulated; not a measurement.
{"formula": "Rh5Sn3", "space_group": "Pbam", "property": "Bader charges", "method": {"name": "r²SCAN, with Bader's analysis of the density", "program": "our DFT code", "known_error": "In our tests on over 100 crystals, our DFT code's and VASP's mean charges of an element differed by 0.01 e in the median, and by about 0.3 e at most, in perchlorates, where our DFT code's match a calculation with all the electrons."}, "notes": ["Sites are numbered by element in the order of the structure's list, and are given only where an element's atoms differ by 0.05 e or more.", "A Bader charge is not an oxidation state: in a salt it's usually smaller, and in an alloy it also counts how the atoms share the space.", "Our own script averages the atoms' charges, and gives any maximum of the density on a bond between two like atoms of a non-metal or metalloid to those atoms.", "Electrons between the atoms, as in an electride, count as an atom's unless the density has a maximum there.", "The values leave out spin–orbit coupling."], "values": {"mean_charges_e": {"Rh": -0.49, "Sn": 0.81}, "charges_of_unlike_sites_e": {"Rh1": -0.49, "Rh2": -0.43, "Rh3": -0.55, "Sn1": 0.77, "Sn2": 0.83}, "mean_basin_volumes_Å3": {"Rh": 16.6, "Sn": 14.9}}, "structure": {"cell": {"a": 5.601, "b": 10.955, "c": 4.169}, "sites": [["Rh", "2a", 0, 0, 0], ["Rh", "4g", 0.087, 0.261, 0], ["Rh", "4h", 0.1872, 0.6076, 0.5], ["Sn", "2c", 0, 0.5, 0], ["Sn", "4h", 0.1567, 0.8544, 0.5]], "relaxed_in": "r²SCAN", "starting_structure": "a calculated one, made by putting other elements into a structure from the Materials Project or the Crystallography Open Database and relaxing it with the learned potential PET-OMat"}, "ground_state": {"method": "r²SCAN", "program": "our DFT code", "energy_above_hull_meV_per_atom": 4, "magnetic_order": "none"}, "run_times": {"this_property": ["Our DFT code, r²SCAN single point with Bader charges (16 atoms, 378 k-points): 39 s on 16 vCPUs (Intel Xeon)."]}}